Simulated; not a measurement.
{"formula": "ScNi8", "space_group": "I4/mmm", "property": "magnetocrystalline anisotropy and orbital moments", "method": {"name": "r²SCAN with spin–orbit coupling, in the projected form, by second variation, summed by tetrahedra, without the spins' canting", "program": "dft", "known_error": "On 20 ferromagnetic metals in our tests, given their measured structures and orders, it had the measured easy direction for 16 and the anisotropy constant within a factor of two for 10, but another order can reverse its sign. r²SCAN has no unique form for spins that can tilt. On 60 random magnets with small cells, in the DFT code but with smearing, older PAW data and coarser k-meshes, the spin–orbit part in its multicollinear form, which we trust less, differed from the projected form's by a median of 21%, and had the other sign for 6."}, "notes": ["The anisotropy field is 2K/M, the magnetic hardness is √(K/μ₀M²), and the bound on the energy product is for a coercivity as large as that field.", "The anisotropy is for 0 K, and includes the dipolar energy. We haven't tested the orbital moments against measurements.", "An element's sites are numbered as they come in the structure.", "The remaining notes are on the crystal's structure and ground state.", "r²SCAN can give a metal moments that are too large, or that the real one lacks, and can choose the wrong order."], "structure": {"cell": {"a": 7.572, "c": 3.572}, "sites": [["Sc", "2a", 0, 0, 0], ["Ni", "8h", 0.326, 0.326, 0], ["Ni", "8i", 0.3397, 0, 0]], "relaxed_in": "r²SCAN", "starting_structure": "a calculated one from the Open Quantum Materials Database"}, "values": {"anisotropy_constant_MJ_per_m3": 0.18, "anisotropy_energy_meV_per_magnetic_atom": 0.014, "easy_axis": "c", "direction_is_clear_of_the_k_point_error": true, "anisotropy_field_T": 0.89, "magnetic_hardness_parameter": 0.95, "bound_on_the_energy_product_kJ_per_m3": 49, "spin_magnetisation_T": 0.5, "orbital_moments_μB": {"spins along c": {"Sc": -0.005, "Ni1": 0.042, "Ni2": 0.037}, "spins along a": {"Sc": -0.005, "Ni1": 0.036, "Ni2": 0.044}}}, "ground_state": {"method": "r²SCAN", "program": "dft", "energy_above_hull_meV_per_atom": 64, "magnetic_order": "ferromagnetic"}, "notes_on_the_results": {"notes": ["Spin–orbit coupling is added to the collinear state by second variation. In r²SCAN the spin moments within atomic spheres are Sc −0.14, Ni1 0.62, Ni2 0.66 μB.", "The easy axis is c. Spins at right angles to it, along a, cost 0.0140 meV per magnetic atom more, so K = 0.176 MJ/m³, to within about 0.041 from the k-points and how they are summed.", "In meV per magnetic atom, the energy along a less that along c is made of +0.0068 from spin–orbit coupling in second variation with smearing, +0.0066 from removing the smearing and +0.0006 from the dipolar fields between the atoms (without a sample's shape). Half the change in each element's spin–orbit energy is Sc −0.0002, Ni +0.0070. That splits what two elements cause together equally between them, and would add up to the first part if second order were exact. The shares leave out what removing the smearing adds, so they are at best a rough guide to which element causes the anisotropy.", "Orbital moments are means over a site's atoms, projected on orthogonalised (Löwdin) atomic orbitals, in second variation, and positive where parallel to the atom's spin.", "The dipolar part is summed over the spin density of the run without spin–orbit coupling. It leaves out each atom's field on itself, taking an atom to be all the points that lie nearest to it.", "In its projected form, r²SCAN sees the spin density only along the direction that is being tested, so a tilt of the spins away from that direction has no exchange field. Symmetry lets the spins cant when they lie along some of these directions. The projected form leaves out the energy of that canting, which can exceed the whole anisotropy, and reverse its sign.", "The finest k-mesh has 3,000 points. The directions' energies are summed on it by tetrahedra, which have no smearing but converge more slowly with the k-mesh. The density, the spin and orbital moments and the elements' shares have a Gaussian smearing of 0.1 eV. The PAW data and the cutoff, of 528 eV, are the defaults of the DFT code."]}, "run_times": {"this_property": ["r²SCAN single point (9 atoms, 375 k-points, spin-polarised): 24 s on 4 vCPUs (Intel Xeon).", "NumPy and SciPy, dipolar sum over the spin density: 5 s on 4 vCPUs (Intel Xeon).", "r²SCAN single point with force-theorem magnetic anisotropy, continued from the converged state (9 atoms, 375 k-points, 3,000-point k-mesh for the non-self-consistent bands, spin-polarised): 3.3 min on 4 vCPUs (Intel Xeon).", "Together these used 15 vCPU-minutes."]}}